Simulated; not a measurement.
{"formula": "CaMoO4", "space_group": "C2/m", "property": "core-level shift in X-ray photoemission", "of": {"line": "Ca 2p", "reference": "calcium, in space group 225"}, "method": {"name": "r²SCAN without spin–orbit coupling, with a core electron taken out of one atom in a supercell of 48 atoms, and the valence electrons relaxed (ΔSCF). Our own script subtracts the reference crystal's result", "program": "VASP 6.6.1, with our DFT code and pydefect 0.10.1 for a charged supercell's images", "known_error": "In our tests on 16 lines of oxides with a gap, 11 shifts were 0.4 to 1.5 eV above the measured ones, by 1.1 on average, and the others, which were Ti's and those of the narrow-gap Bi₂O₂Se, were up to 0.8 below them."}, "notes": ["The hole leaves the supercell charged. The screening part includes a correction of +0.75 eV for its periodic images, with the electrons' permittivity of 2.9 to 3.0 that our DFT code gives in r²SCAN.", "Counted from the valence band's top, as the known error's measurements of such crystals are too, a shift tells as much of that top as of the atom's charge. Counted from the Fermi level, as most spectra are, the line would lie higher by up to that top's real distance from the conduction band. The top is r²SCAN's, whose error differs between kinds of state, so a small shift between two crystals with unlike tops may be the functional's.", "The sites of Ca are numbered as the structure lists them, and a value without a site is the mean over its atoms.", "A positive shift is a higher binding energy than the reference's. The initial-state part is from the level's depth in the ground state, and the screening part is positive where the hole is screened less well than in the reference. Satellites, vibrations and surfaces are left out.", "The level's depth is from the crystal's own cell, and the screening part from two runs of the supercell with the same settings, with the hole and without. There the hole's atom is a species of its own, and the others may have softer PAW files.", "The reference was calculated at its measured structure.", "The remaining notes are on the crystal's structure and ground state.", "In a wide-gap oxide of Ti, V, Nb, Ta, Mo or W, the gap in r²SCAN is typically 0 to 15% below the measured edge of absorption, by our tests."], "caution": "The crystal's structure or ground state is in some doubt; see the notes after the results.", "structure": {"cell": {"a": 10.997, "b": 10.059, "c": 7.465, "beta": 103.58}, "sites": [["Ca", "4g", 0, 0.1879, 0], ["Ca", "4i", 0.2117, 0, 0.3663], ["Mo", "4h", 0, 0.25, 0.5], ["Mo", "4i", 0.2684, 0, 0.9029], ["O", "4i", 0.1453, 0, 0.0316], ["O", "4i", 0.202, 0, 0.6658], ["O", "8j", 0.0445, 0.1551, 0.3218], ["O", "8j", 0.1272, 0.3491, 0.6037], ["O", "8j", 0.1418, 0.3566, 0.0397]], "relaxed_in": "r²SCAN", "starting_structure": "a guess, made by putting other elements into another crystal's structure, and relaxing or resizing it with learned potentials"}, "values": {"binding_energy_from_the_valence_band_top_eV": 343.89, "binding_energy_shift_eV": -2.31, "initial_state_part_eV": -5.31, "screening_part_eV": 3.0, "binding_energy_from_the_valence_band_top_by_site_eV": {"Ca1": 344.0, "Ca2": 343.77}, "binding_energy_shift_by_site_eV": {"Ca1": -2.2, "Ca2": -2.43}, "initial_state_part_by_site_eV": {"Ca1": -5.19, "Ca2": -5.43}, "screening_part_by_site_eV": {"Ca1": 2.99, "Ca2": 3.0}, "counted_from": "the valence band's top", "reference_counted_from": "the Fermi level"}, "ground_state": {"method": "r²SCAN", "program": "our DFT code", "energy_above_hull_meV_per_atom": 70, "magnetic_order": "none"}, "notes_on_the_results": {"notes": ["The remaining notes are on the crystal's structure and ground state.", "The crystal lies 70 meV per atom above another structure of this formula, a measured one (COD 1570754) in space group I4_1/a."]}, "run_times": {"this_property": ["Our DFT code, r²SCAN DFPT permittivity and Born charges with their ground state (24 atoms, 24 k-points, further k-points of its own for the field's response): 18 s on 16 vCPUs (AMD EPYC).", "pydefect, image-charge correction: 2 s on 4 vCPUs (Intel Xeon).", "Its runs, timed or not, include those on its reference."]}}